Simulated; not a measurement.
{"reaction": "[InH2Me]2 → 2 InH2Me", "what": "Splitting the dimer of dihydrido(methyl)indium, in the gas", "ligands": {"Me": "methyl"}, "about": "Each species is calculated as one uncharged molecule in vacuum, in its lowest form found, whatever its form in a real solid, liquid or vapour. Molecules are chosen to fill series, and some have never been made.", "series": ["Splitting the dimer of MH2Me, in the gas", "Splitting the dimer of InH2Z, in the gas"], "method": {"program": "The DFT code, in Gaussian basis sets, with all electrons and scalar relativity (X2C).", "structures": "Shapes, conformers and spins were searched with the learned potential OrbMol-v2. The lowest few of each spin were then relaxed in PBE0-D3(BJ), which also gave the harmonic vibrations. That used x2c-TZVPPall on C and H, and the energies' basis on other atoms.", "energies": "Single points on those structures, each with a search for lower electronic states, in x2c-TZVPPall (quadruple zeta from K on) with added diffuse functions, and with no counterpoise correction. Open shells are unrestricted, and so is a singlet where that lowers it. Each species has the spin that is lowest in ωB97M-V, which is the main method. ωB97M(2) is a double hybrid.", "CCSD(T)": "On restricted Hartree–Fock orbitals, in x2c-TZVPPall, plus MP2's change on going to x2c-QZVPPall with added diffuse functions. Hf to Hg instead have cc-pwCVTZ-PP and cc-pwCVQZ-PP, with core potentials. The valence is correlated, with any shells just under it, and the rest is frozen. It isn't extrapolated to a complete basis.", "thermal_terms": "An ideal gas at 1 bar, of rigid rotors with PBE0-D3(BJ)'s unscaled harmonic vibrations. The entropy of modes under about 100 cm⁻¹ is damped by Grimme's formula. Only one conformer counts, so entropies and free energies of floppy molecules are rough. All the methods share these terms, and the spin–orbit shift.", "charges_and_bond_orders": "Intrinsic charges and spin populations come from the DFT code's own form of intrinsic atomic orbitals, and bond orders are Wiberg–Mayer indices in similar orbitals.", "spin_orbit_coupling": "Its shift is that of self-consistent two-component PBE0, in a triple-zeta basis with spin–orbit core potentials on heavy atoms. A light degenerate radical has its first-order lowering instead, and a free F, Cl or Br atom has its hydride's shift plus that lowering (an atom's from the DFT code's built-in PBE atom)."}, "check_against_measurements": "This reaction counts as unchecked, as the check had too few cases like it. On 20 measured enthalpies of splitting dimers (halides of Li, Na, K, Al, Ga, In, Sn and Fe, and Al2Me6), ωB97M-V is off by a mean of 5 kJ/mol (3.1%), and passes the marks that were set beforehand.", "check_of_the_search": "Of 139 random reactions that were searched again, with 2.5 times the effort and other random starts, 0 of 263 species and 2 of 32 saddles came out over 4 kJ/mol lower. The largest fall in a barrier was 41 kJ/mol (13%). The reaction enthalpies moved by a mean of 0.1 kJ/mol (0.04%). That leaves out 1 whose repeat hadn't ended.", "products_less_reactants": {"enthalpy_at_298_K_kJ_per_mol": {"ωB97M-V": 92.1, "PBE0-D3(BJ)": 100.0, "r²SCAN-D4": 104.5, "ωB97M(2)": 98.7, "CCSD(T)": 99.0}, "agreement": "The 5 values agree on its sign. They span 12 kJ/mol, or 13% of ωB97M-V's.", "its_parts_kJ_per_mol": {"ωB97M-V electronic energy": 101.4, "spin–orbit shift": -0.3, "PBE0-D3(BJ) zero-point energy": -11.3, "heating to 298 K": 2.3}, "PBE0-D3(BJ)_entropy_at_298_K_J_per_mol_K": 171, "ωB97M-V_Gibbs_energy_at_1_bar_kJ_per_mol": {"298 K": 41, "500 K": 5, "700 K": -31}, "D3(BJ)_dispersion's_part_of_PBE0's_value_kJ_per_mol": 9.1}, "ceilings_on_the_rate": {"method": "A rough ceiling, as no path was searched: the equilibrium constant, times the rate at which the two products would rejoin if every collision of hard spheres 5 Å across did so, and at most kT/h. A barrier to rejoining, a change of spin or the need to line up makes the real rate lower, perhaps by powers of ten. It's the forward rate alone, in the high-pressure limit, so a small molecule at a reactor's pressure can be far slower, and a surface far faster. The rates aren't checked against measurements, and an error of 10 kJ/mol changes one 8-fold at 300 °C. The methods share their entropies, whose error can be tenfold too, and isn't in the spread.", "200 °C": {"log10_of_the_rate_per_s": {"ωB97M-V": 8.3, "PBE0-D3(BJ)": 7.4, "r²SCAN-D4": 6.9, "ωB97M(2)": 7.5, "CCSD(T)": 7.5}, "spread_across_methods_in_powers_of_ten": 1.4, "in_ωB97M-V": {"set_by": "the products' parting", "ΔH_kJ_per_mol": 91, "log10_of_the_prefactor_of_exp(−ΔH/RT)_per_s": 18.3}}, "300 °C": {"log10_of_the_rate_per_s": {"ωB97M-V": 10.1, "PBE0-D3(BJ)": 9.3, "r²SCAN-D4": 8.9, "ωB97M(2)": 9.5, "CCSD(T)": 9.4}, "spread_across_methods_in_powers_of_ten": 1.1, "in_ωB97M-V": {"set_by": "the products' parting", "ΔH_kJ_per_mol": 90, "log10_of_the_prefactor_of_exp(−ΔH/RT)_per_s": 18.3}}, "400 °C": {"log10_of_the_rate_per_s": {"ωB97M-V": 11.3, "PBE0-D3(BJ)": 10.7, "r²SCAN-D4": 10.3, "ωB97M(2)": 10.8, "CCSD(T)": 10.8}, "spread_across_methods_in_powers_of_ten": 1.0, "in_ωB97M-V": {"set_by": "the products' parting", "ΔH_kJ_per_mol": 89, "log10_of_the_prefactor_of_exp(−ΔH/RT)_per_s": 18.2}}}, "species": [{"species": "[InH2Me]2", "name": "dihydrido(methyl)indium dimer", "formula": "C2H10In2", "spin": "singlet", "starts_relaxed": {"by the learned potential": 64, "by DFT, until clearly higher": 3}, "in_PBE0-D3(BJ)": {"bonds_to_the_centre": [{"ligand": "H", "count": 2, "binds": "bridging", "distances_Å": {"In–H": [1.951, 1.951]}, "sum_of_those_bonds'_orders": 0.91, "ligand's_intrinsic_charge_e": -0.19}, {"ligand": "H", "count": 2, "distances_Å": {"In–H": 1.714}, "bond_order": 0.93, "relaxed_force_constant_N_per_m": 194, "ligand's_intrinsic_charge_e": -0.17}, {"ligand": "Me", "count": 2, "distances_Å": {"In–C": 2.142}, "bond_order": 0.91, "relaxed_force_constant_N_per_m": 200, "ligand's_intrinsic_charge_e": -0.28}], "angles_degrees": {"C–In–H": [108, 134], "H–In–H": [82, 106, 107]}, "distance_between_the_centres_Å": 2.954, "bond_order_between_the_centres": 0.34, "centre's_charge_e": {"intrinsic": 0.64, "Bader": 1.15}, "dipole_moment_D": 0.01, "highest_filled_level_eV": -7.67, "orbital_gap_eV": 6.78, "zero_point_energy_kJ_per_mol": 255.0, "entropy_at_298_K_J_per_mol_K": 411, "strongest_harmonic_infrared_bands_[cm⁻¹,km/mol]": [[647, 250], [1086, 291], [1185, 664], [1214, 652], [1838, 370]], "atoms_Å": "In 0.000 0.000 0.000; H -1.885 -0.208 -0.458; H 0.819 0.327 -1.470; C 0.427 -1.252 1.685; H 0.537 -2.288 1.366; H 1.355 -0.933 2.160; H -0.383 -1.186 2.410; In -2.529 1.516 0.190; H -0.649 1.713 0.666; H -3.374 1.202 1.646; C -2.908 2.766 -1.509; H -2.979 3.808 -1.198; H -3.845 2.480 -1.986; H -2.097 2.664 -2.228"}}, {"species": "InH2Me", "name": "dihydrido(methyl)indium", "formula": "CH5In", "spin": "singlet", "starts_relaxed": {"by the learned potential": 24, "by DFT, until clearly higher": 3}, "in_PBE0-D3(BJ)": {"bonds_to_the_centre": [{"ligand": "H", "count": 2, "distances_Å": {"In–H": 1.732}, "bond_order": 0.92, "relaxed_force_constant_N_per_m": 183, "ligand's_intrinsic_charge_e": -0.2}, {"ligand": "Me", "count": 1, "distances_Å": {"In–C": 2.153}, "bond_order": 0.89, "relaxed_force_constant_N_per_m": 194, "ligand's_intrinsic_charge_e": -0.32}], "angles_degrees": {"C–In–H": [120, 121], "H–In–H": [119]}, "centre's_charge_e": {"intrinsic": 0.71, "Bader": 1.15}, "dipole_moment_D": 0.69, "highest_filled_level_eV": -7.57, "orbital_gap_eV": 6.02, "zero_point_energy_kJ_per_mol": 121.9, "entropy_at_298_K_J_per_mol_K": 291, "strongest_harmonic_infrared_bands_[cm⁻¹,km/mol]": [[461, 76], [614, 149], [694, 77], [1784, 334], [1794, 158]], "atoms_Å": "In 0.000 0.000 0.000; H -1.052 -1.355 0.242; H -0.660 1.480 -0.609; C 2.095 -0.179 0.464; H 2.217 -0.436 1.518; H 2.536 -0.986 -0.124; H 2.635 0.745 0.260"}}], "notes_on_the_results": {"remarks": ["The dimer is bridged by 2 H."]}, "run_times": ["search over shapes, conformers and spins, with the learned potential OrbMol-v2, 2 runs (7 to 14 atoms): 18 to 193 s each on 4 vCPUs (AMD EPYC).", "PBE0-D3(BJ) relaxations and vibrations, in the DFT code (14 atoms): 127 s on 8 vCPUs (AMD EPYC).", "single points in four functionals, with PBE0's charges and bond orders, in the DFT code (14 atoms): 66 s on 8 vCPUs (AMD EPYC).", "PBE0-D3(BJ) relaxations and vibrations, in the DFT code (7 atoms): 67 s on 4 vCPUs (AMD EPYC).", "single points in four functionals, with PBE0's charges and bond orders, in the DFT code (7 atoms): 35 s on 4 vCPUs (AMD EPYC).", "PBE0 single points without and with spin–orbit coupling, in the DFT code, 2 runs (7 to 14 atoms): 4 to 7 s each on 4 vCPUs (AMD EPYC).", "CCSD(T) in a triple-zeta basis, and MP2 in a quadruple-zeta one, in the DFT code (14 atoms): 74 s on 16 vCPUs (AMD EPYC).", "CCSD(T) in a triple-zeta basis, and MP2 in a quadruple-zeta one, in the DFT code (7 atoms): 13 s on 8 vCPUs (AMD EPYC)."]}